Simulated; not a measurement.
{"formula": "VMoO2", "space_group": "Pc", "property": "lattice thermal conductivity", "of": {"temperature_K": 300}, "method": {"name": "the phonons' Boltzmann equation with three-phonon, four-phonon and isotope scattering but none by spins, and wave-like tunnelling between branches, on forces from r²SCAN+U", "program": "Our DFT code, phono3py 4.13 and FourPhonon 1.3, with our own scripts for the force constants", "known_error": "Our test against measurement left out runs that failed such a check."}, "notes": ["Those differ slightly, which adds to the error of any difference between the runs, and can by itself fail a check.", "The crystal is taken as perfectly ordered, and any mixing of its elements on one kind of site, as in a solid solution, would usually lower the conductivity, and greatly if their masses differ widely.", "The forces are those of the antiferromagnetic state that was calculated, at 0 K. Heat that the spins carry is left out, and so is their scattering of phonons. That scattering would lower the lattice's part, above all where the spins are disordered. In our test at 300 K, MnF₂, MnO and MnTe, and NiO and Fe₂O₃ with a U, came out at 0.7 to 1.4 times their measured conductivities, but Cr₂O₃ at 3.4 times.", "An element's sites are numbered in the order in which the structure lists them.", "Wavevectors q are in the reciprocal axes of the conventional cell.", "The remaining notes are on the crystal's structure and ground state.", "In r²SCAN+U, our DFT code puts Mo₂O₃, of which our lists have no measured sample, 0.2 eV per Mo below a mixture of Mo and MoO₂, with the metal at its fitted energy. VASP, whose U acts on other orbitals, puts it 0.1 eV above. So the energy of a reaction in which trivalent Mo changes its valence is unsure by a few tenths of an eV per Mo, which can bear on the energy above the hull.", "The gap in r²SCAN+U may be too narrow, but a U on Mo or W can also open a gap in a crystal that is really a metal.", "r²SCAN+U can choose the wrong magnetic order, or give one to a crystal that really has none.", "With a U, an order of the d orbitals can distort a crystal far more than it really does."], "caution": "Some of these results are doubtful; see the notes after them.", "values": {"conductivity_W_per_m_K": null}, "structure": {"cell": {"a": 6.547, "b": 3.053, "c": 5.258, "beta": 106.36}, "sites": [["V", "2a", 0, 0.2474, 0], ["Mo", "2a", 0.4992, 0.2992, 0.5022], ["O", "2a", 0.162, 0.2367, 0.3845], ["O", "2a", 0.837, 0.2738, 0.6134]], "relaxed_in": "r²SCAN+U (U = 1 eV on V and 2.7 eV on Mo)", "starting_structure": "a calculated one from the Alexandria database"}, "ground_state": {"method": "r²SCAN+U", "program": "our DFT code", "energy_above_hull_meV_per_atom": 243, "magnetic_order": "antiferromagnetic"}, "notes_on_the_results": {"notes": ["The conductivity isn't settled, since the fitted force constants miss the harmonic forces by 5.1%, where the limit is 5%. That is a failure of the fit, which in a magnet or a metal can come of the electrons changing their state as the atoms move.", "The fitted force constants miss the cubic forces by 25.7%, where the limit is 25%. That is a failure of the fit, which in a magnet or a metal can come of the electrons changing their state as the atoms move. The solution itself came to 24.1 W/(m K), as a mean over directions. That and the figures below may be far off, and count as no values. The force constants were fitted to the forces in 86 randomly displaced supercells, without the long-range forces of Born charges, for which the crystal's gap in r²SCAN+U is too narrow.", "By direction, the solution came to 24.1 W/(m K) along a, 23.5 along b and 23.9 along c, and its principal values are 23.0, 23.5 and 25.7. The lowest lies 34° from c.", "The heat capacity is 2.61 MJ/(m³ K). In displacements as large as classical thermal motion's, the cubic forces are 18% of the harmonic ones. The strongest bonds set that figure, which says little of a loosely held atom. Over all the modes, most of which carry little heat, the phonons' widths are on average 0.8% of their frequencies. Four-phonon collisions make 4% of the scattering of those that carry the heat.", "Half of the heat is carried by phonons below 88 cm⁻¹, and nine tenths below 218, in a spectrum that reaches 648. Half is carried by free paths of over 63 nm, in modes that hold 2.5% of the heat capacity. Half is carried by phonons that are faster than 3.2 km/s, and half by those that live longer than 23 ps. These medians follow whichever modes still carry the heat, so more scattering can raise them.", "By frequency, in steps of 50 cm⁻¹ from zero, the shares of the heat are 20, 40, 22, 8, 4 and 3%, with 4% above 300. By branch, counted from the lowest at each wavevector, the first 6 carry 26, 24, 22, 5, 3 and 3%, and the other 18 together 18%.", "These are the 8 modes with the largest shares of the heat on this mesh of 1,071 wavevectors, each with its number of equivalent wavevectors, its frequency, speed and lifetime, and their joint share: branch 1 at q = (0, 0, 1/9), ×2, 25 cm⁻¹, 4.9 km/s, 160 ps, 2.3%; branch 3 at q = (1/7, 1/17, 0), ×4, 70 cm⁻¹, 7.4 km/s, 30 ps, 1.6%; branch 3 at q = (0, 0, 1/9), ×2, 44 cm⁻¹, 5.7 km/s, 72 ps, 1.4%; branch 3 at q = (0, 1/17, 1/9), ×4, 58 cm⁻¹, 5.3 km/s, 47 ps, 1.3%; branch 3 at q = (0, 1/17, 0), ×2, 37 cm⁻¹, 5.4 km/s, 84 ps, 1.3%; branch 3 at q = (1/7, 0, 0), ×2, 64 cm⁻¹, 8.2 km/s, 30 ps, 1.2%; branch 3 at q = (1/7, 0, −1/9), ×2, 56 cm⁻¹, 6.4 km/s, 49 ps, 1.2%; branch 1 at q = (0, 1/17, 0), ×2, 19 cm⁻¹, 2.9 km/s, 260 ps, 1.2%. The modes nearest Γ also stand for the longer waves that the mesh misses, so their shares, and those of the lowest frequencies, depend on the mesh.", "It would be 4% higher without four-phonon scattering, 15% higher with one isotope of each element, and the same by relaxation times. Tunnelling between modes gives 1% of it, or 0.16 W/(m K), which is left out of the shares of the heat above. Our own correction for the longest sound waves, which phono3py's mesh samples poorly, gives 9% of the conductivity. In grains of 100 nm, whose walls scatter every phonon, it is 14.0 W/(m K), or 58% as much. Of the heat in those grains, tunnelling aside, half is carried below 113 cm⁻¹ and nine tenths below 271, and the lowest three branches carry 57%. With the bulk crystal's tunnelling, the conductivity within such a grain is 12.6 W/(m K) along a, 14.5 along b and 15.2 along c.", "By the fitted force constants, the lowest optical mode at Γ is 121 cm⁻¹, moving the atoms mostly along b, with 47% of its kinetic energy on Mo, 39% on V and 13% on O; and the lowest mode of the waves that double the cell, at q = (1/2, 0, 0), is 60 cm⁻¹, moving the atoms mostly along b, with 66% of its kinetic energy on V and 34% on O (17% on O1 and 17% on O2).", "A separate calculation of its harmonic spectrum, by frozen waves, found no imaginary mode at its own wavevectors.", "The remaining notes are on the crystal's structure and ground state.", "The crystal's relaxation began in space group R-3m with 4 atoms in the primitive cell, and didn't keep that symmetry.", "The lowest calculated mixture of competing phases rests on the fitted energy of Mo, with which that metal's compounds are usually off by 0.1 eV for each of its atoms, and seldom by over 0.3. Alloys and other metal-rich compounds of Mo are left out in r²SCAN+U, and one of them might lower the mixture.", "A U works against bonds between atoms of Mo or W, and favours moments in their place: in our tests with r²SCAN, it removed the pairs of MoO₂'s measured structure, and took the real La₂Mo₂O₇ from 9 to 67 meV per atom above the hull. Here such atoms have moments and lie near enough to bond, so those moments, the structure and any gap may be false, and the crystal may seem more stable than it is."]}, "run_times": {"this_property": ["Drawing of randomly displaced supercells: 2 s on 4 vCPUs (Intel Xeon).", "Our DFT code, r²SCAN+U single point, 89 runs (spin-polarised): from 1.8 min (48 atoms, 32 k-points) to 26 min (80 atoms, 30 k-points) on 16 vCPUs (AMD EPYC), summing to 12 h.", "Our DFT code, r²SCAN+U single point, with its SCF unconverged (80 atoms, 18 k-points, spin-polarised): 33 min on 16 vCPUs (AMD EPYC).", "Our DFT code, r²SCAN+U single point (80 atoms, 18 k-points, spin-polarised): 68 min on 32 vCPUs (Intel Xeon).", "phono3py and FourPhonon, phonon Boltzmann transport with three-phonon scattering and randomly sampled four-phonon processes, after a fit of force constants to given forces (8 atoms, 1,071 three-phonon q-points): 7.1 min on 16 vCPUs (Intel Xeon).", "Together these used 243 vCPU-hours."]}}